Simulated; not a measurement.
{"formula": "ZrCoSb", "space_group": "F-43m", "property": "Mössbauer parameters", "of": {"nucleus": "121Sb"}, "method": {"name": "r²SCAN", "program": "dft", "known_error": "In our tests its isomer shifts missed 16 measured ones by 0.5 mm/s on average, and its quadrupole couplings missed 83 measured ones of various elements, three of them Sb's, by 10% in the median."}, "notes": ["The parameters are for atoms at rest. Velocities are for the γ ray of 37.13 keV.", "The isomer shift is against InSb, from the density at the nucleus by a straight line that is fitted to the measured shifts of 16 sites. In our tests that line put InSb itself at +0.47 mm/s, and not at zero. How well it ranks similar crystals hasn't been tested.", "The values leave out spin–orbit coupling.", "The remaining notes are on the crystal's structure and ground state.", "The gap in r²SCAN is typically 20 to 30% too narrow, by our tests."], "structure": {"cell": {"a": 6.065}, "sites": [["Zr", "4a", 0, 0, 0], ["Co", "4c", 0.25, 0.25, 0.25], ["Sb", "4b", 0.5, 0.5, 0.5]], "relaxed_in": "r²SCAN", "starting_structure": "a calculated one from the Open Quantum Materials Database"}, "values": {"sites": {"Sb": {"isomer_shift_mm_per_s": 2.84, "quadrupole_coupling_mm_per_s": 0}}}, "ground_state": {"method": "r²SCAN", "program": "dft", "energy_above_hull_meV_per_atom": 0, "magnetic_order": "none"}, "notes_on_the_results": {"notes": ["By Löwdin's projections, Sb's valence shell holds 1.49 s and 3.76 p electrons. These counts move charge from anions to cations, so they compare only between sites with like neighbours, and to about 0.03 electron. In a few test crystals an s electron was worth about −19 mm/s of shift, and a p electron +1."]}, "run_times": {"this_property": ["r²SCAN single point with electric field gradients (3 atoms, 9×9×9 k-mesh): 3 s on 4 vCPUs (AMD EPYC).", "r²SCAN single point (3 atoms, 9×9×9 k-mesh): 3 s on 4 vCPUs (AMD EPYC).", "Together these used 24 vCPU-seconds."]}}